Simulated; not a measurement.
{"material": "RuAl(110) on KCl(001) (rock salt structure)", "family": "metal films on oxides and halides", "design": {"metal": "RuAl(110)", "substrate": "KCl(001)"}, "interface": "RuAl(110) on KCl(001) (rock salt structure)", "metal_structure": "caesium chloride", "model": "A clean film on a clean face, at 0 K. It is strained to a common cell with at least six of its atoms to a layer, and never to a smaller one or a multiple of that, even where the two lattices match, so it usually meets the face at many different sites. The work of adhesion is the work to part them, or twice the metal's surface energy if that is less. The contact angle follows from it by the Young–Dupré equation.", "method": "r²SCAN+rVV10 with PAW at 450 eV, in the DFT code. The learned potential PET-MAD searched for the face's reconstruction and the film's placing, and DFT relaxed the lowest that it found, with the ceramic's lower half held and the film's outer layers rigid. There is no dipole correction. Each material's crystal and surface energy, and an insulator's band edges, were calculated once beforehand, and aren't among this design's timed runs.", "check_against_measurements": {"summary": "The work of adhesion was compared with published wetting, mostly read at second hand (Harding 1970, Ogino 1973, Li 1992, Gladkikh 2015, and others). Nearly all is of liquid drops, whose works were divided by 0.78, the median ratio of the liquids' measured tensions to the calculated surface energies. On 46 pairs, changes were 0.73 J/m² off, against 0.84 for predicting none, but changes of substrate alone were no better than predicting none, and Fe, Co and Ni on silica came out about 1 J/m² too low. So the least change is supported only for a change of metal. A single contact angle, fitted to all pairs, does better, at 0.60. Pairs that reacted in the laboratory were left out, though some are allowed here, such as Ti on MgO. The angle was not scored, and the height and the barrier are unchecked. Three pairs that were found later, on Y₂O₃ and BaTiO₃, were missed by 0.4 to 0.6 J/m², and leave those figures nearly as they are. Only 16 of the listed crystals were compared, so the rest are unchecked, as are films of Sb, Bi and compounds.", "properties": {"work of adhesion": {"bar": "missed, with an error in a change of 0.73 J/m² where at most 0.45 was allowed, and 73% of signs right where 80% were needed", "least_change_taken_as_resolved": "0.8 J/m²"}}, "failed": {"a work of adhesion's change between two substrates": "an error in a change of 0.68 J/m², against a bar of 0.45 and 0.60 for predicting no change"}}, "warnings": ["The film is perfectly ordered, and none of its elements is let gather at a face. Its contact angle is only formal."], "work_of_adhesion_J_per_m2": 0.44, "work_to_part_J_per_m2": 0.44, "work_to_part_before_sides_relax_J_per_m2": 0.55, "work_to_part_by_PET_MAD_J_per_m2": 0.21, "given_back_as_sides_relax_J_per_m2": {"film": 0.08, "ceramic": 0.02}, "contact_angle_degrees": 147, "metal_surface_energy_J_per_m2": 2.7, "ceramic_surface_energy_mean_of_both_faces_J_per_m2": 0.21, "first_layer_above_highest_ceramic_atom_angstrom": 2.92, "first_layer_to_nearest_ceramic_atom": {"Al–K": {"least_angstrom": 3.22, "mean_angstrom": 3.41, "film_atoms": 3, "film_atoms_near_the_least": 3, "near_means_within_angstrom": 0.35}, "Al–Cl": {"least_angstrom": 3.76, "mean_angstrom": 3.9, "film_atoms": 3, "film_atoms_near_the_least": 2, "near_means_within_angstrom": 0.35}, "Ru–K": {"least_angstrom": 3.78, "mean_angstrom": 3.92, "film_atoms": 3, "film_atoms_near_the_least": 3, "near_means_within_angstrom": 0.35}, "Ru–Cl": {"least_angstrom": 2.83, "mean_angstrom": 3.16, "film_atoms": 3, "film_atoms_near_the_least": 2, "near_means_within_angstrom": 0.35}}, "in_the_top_angstrom_of_a_cell_of_the_bare_face": "1 Cl and 1 K", "area_angstrom2": 38.9, "film_principal_strains": [0.0472, -0.0127], "angle_as_laid_between_film_shortest_in_plane_bond_and_face_shortest_repeat_degrees": 33.7, "k_mesh": [6, 3, 1], "electron_barrier_with_HSE06_edges_eV": 2.28, "ceramic_HSE06_gap_on_its_mesh_eV": 6.6, "barrier_range_over_the_middle_atoms_eV": 0.07, "barrier_definition": "The bulk's HSE06 conduction edge, lined up on the electrostatic potential at the slab's middle atoms, less the slab's r²SCAN+rVV10 Fermi level. The range is the span of those atoms' line-ups. That span is between single sites of a thin, relaxed slab, and isn't the mean's error. In 173 test designs the innermost atoms alone moved the mean by at most about 0.25 eV.", "bulk_HSE06_and_r2SCAN_edges_seconds_on_16_CPUs": 6, "crystals": ["RuAl is indexed in Pm-3m, with a = 2.977 Å, as DFT relaxed it. It started from the Crystallography Open Database's entry 1527371, which PET-MAD relaxed first."], "structure_relaxed_by_PET_MAD": {"cell_angstrom": [[4.409, 0.0, 0.0], [0.0, 8.818, 0.0], [0.0, 0.0, 26.579]], "elements": ["K", "K", "Cl", "Cl", "K", "K", "Cl", "Cl", "K", "K", "Cl", "Cl", "Al", "Al", "Al", "Ru", "Ru", "Ru", "Al", "Al", "Al", "Ru", "Ru", "Ru", "Al", "Al", "Al", "Ru", "Ru", "Ru", "Al", "Al", "Al", "Ru", "Ru", "Ru"], "positions_angstrom": [[2.206, 2.204, 5.518], [2.206, 6.613, 5.518], [0.0, 0.0, 5.5], [0.0, 4.409, 5.5], [0.0, 0.0, 8.635], [0.0, 4.409, 8.635], [2.204, 2.204, 8.635], [2.204, 6.613, 8.635], [2.146, 2.133, 11.777], [2.105, 6.549, 11.686], [-0.104, -0.184, 11.924], [-0.108, 4.455, 11.983], [6.399, 6.472, 14.888], [6.4, 9.41, 14.906], [6.398, 12.357, 14.909], [4.195, 4.952, 14.664], [4.192, 8.004, 14.682], [4.19, 10.881, 14.875], [4.191, 6.473, 16.797], [4.19, 9.379, 16.872], [4.191, 12.385, 16.868], [6.397, 5.012, 16.917], [6.396, 7.934, 16.916], [6.394, 10.882, 16.937], [6.392, 6.471, 18.974], [6.392, 9.41, 18.974], [6.392, 12.349, 18.974], [4.188, 5.001, 18.974], [4.188, 7.94, 18.974], [4.188, 10.88, 18.974], [4.188, 6.471, 21.079], [4.188, 9.41, 21.079], [4.188, 12.349, 21.079], [6.392, 5.001, 21.079], [6.392, 7.94, 21.079], [6.392, 10.88, 21.079]]}, "structure_relaxed_by_DFT": {"cell_angstrom": [[4.409, 0.0, 0.0], [0.0, 8.818, 0.0], [0.0, 0.0, 26.579]], "elements": ["K", "K", "Cl", "Cl", "K", "K", "Cl", "Cl", "K", "K", "Cl", "Cl", "Al", "Al", "Al", "Ru", "Ru", "Ru", "Al", "Al", "Al", "Ru", "Ru", "Ru", "Al", "Al", "Al", "Ru", "Ru", "Ru", "Al", "Al", "Al", "Ru", "Ru", "Ru"], "positions_angstrom": [[2.206, 2.204, 5.518], [2.206, 6.613, 5.518], [0.0, 0.0, 5.5], [0.0, 4.409, 5.5], [0.0, 0.0, 8.635], [0.0, 4.409, 8.635], [2.204, 2.204, 8.635], [2.204, 6.613, 8.635], [2.118, 2.152, 11.707], [2.113, 6.57, 11.666], [-0.094, -0.124, 11.852], [-0.099, 4.438, 11.905], [6.406, 6.474, 14.885], [6.404, 9.415, 14.889], [6.404, 12.354, 14.891], [4.198, 4.948, 14.686], [4.198, 8.009, 14.709], [4.195, 10.879, 14.86], [4.198, 6.473, 16.815], [4.197, 9.393, 16.888], [4.197, 12.376, 16.88], [6.402, 5.006, 16.9], [6.403, 7.942, 16.901], [6.401, 10.884, 16.915], [6.4, 6.474, 18.96], [6.4, 9.413, 18.96], [6.4, 12.353, 18.96], [4.195, 5.004, 18.96], [4.195, 7.944, 18.96], [4.195, 10.883, 18.96], [4.195, 6.474, 21.065], [4.195, 9.413, 21.065], [4.195, 12.353, 21.065], [6.4, 5.004, 21.065], [6.4, 7.944, 21.065], [6.4, 10.883, 21.065]]}, "run_times": ["search of a film's placings with PET-MAD (36 atoms): 34 s on 16 vCPUs (AMD EPYC).", "r²SCAN+rVV10 relaxation of a slab, 5 runs (12 to 36 atoms): 14 to 74 s each on 16 vCPUs (AMD EPYC, Intel Xeon).", "r²SCAN+rVV10 levels of a slab (36 atoms): 14 s on 16 vCPUs (AMD EPYC)."]}